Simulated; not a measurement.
{"series": "insertion in a surface bond, as the crystal changes (reaction: GaCl(g) + H* → GaHCl*; face: (0001); cover of the other sites: H)", "what_changes": "the crystal", "about": "These values are gathered from the members' own records, and the series may have further members that aren't given here. A pair of members is compared in the methods that have both. The methods disagree on it if two put it in opposite orders, each by more than any stated margin, and it's otherwise too close to tell if one is within that margin. Signs are counted likewise. A percentage is null where the mean size is within the margin. Agreement between methods doesn't show that they're right.", "quantities": [{"quantity": "the barrier from the lowest earlier minimum on the surface to the saddle, in eV", "methods_and_checks": ["Plane-wave PAW DFT on slabs in the DFT code, with no zero-point terms. A learned potential proposed the structures, r²SCAN+rVV10 converged them, and any other method is a single point on those. This sort of step hasn't been checked against measurements. Where 17 of our saddles' energies from the gas were set against experiments, mostly for small molecules on silicon and metals, r²SCAN+rVV10 was off by 0.38 eV on average (70% of their mean size), and too low in 16. On the same structures the error was 0.30 eV (55%) in rev-vdW-DF2, 0.28 eV (51%) in RPBE. RPBE has no dispersion term, so can put a state that dispersion binds, as it does a large adsorbed molecule, far too high. The methods' agreement is therefore also counted without it."], "members": [{"member": "AlN, at a surface Al atom, with one top atom in four uncovered", "note": "Other bonds changed too, so its value isn't this step's."}, {"member": "GaN, at a surface Ga atom, with one top atom in four uncovered", "r²SCAN+rVV10": 1.88, "HSE06-D3(BJ)": 2.0, "rev-vdW-DF2": 1.94, "RPBE": 1.69, "ωB97M-V": 2.16}, {"member": "InN, at a surface In atom, with one top atom in four uncovered", "r²SCAN+rVV10": 1.2, "HSE06-D3(BJ)": 1.33, "rev-vdW-DF2": 1.32, "RPBE": 1.15}], "agreement": {"margin": 0.03, "all methods but RPBE": {"on_each_member's_sign": {"agree": 2, "disagree": 0}, "on_each_pair's_order": {"agree": 1, "disagree": 0}}, "all methods": {"on_each_member's_sign": {"agree": 2, "disagree": 0}, "on_each_pair's_order": {"agree": 1, "disagree": 0}}, "HSE06-D3(BJ) against r²SCAN+rVV10": {"on_each_member's_sign": {"agree": 2, "disagree": 0}, "on_each_pair's_order": {"agree": 1, "disagree": 0}, "mean_difference": 0.125, "mean_absolute_difference_as_percent_of_the_mean_size": 8.1, "mean_absolute_difference_in_changes_between_members_as_percent_of_their_mean_size": 1.5}, "rev-vdW-DF2 against r²SCAN+rVV10": {"on_each_member's_sign": {"agree": 2, "disagree": 0}, "on_each_pair's_order": {"agree": 1, "disagree": 0}, "mean_difference": 0.09, "mean_absolute_difference_as_percent_of_the_mean_size": 5.8, "mean_absolute_difference_in_changes_between_members_as_percent_of_their_mean_size": 8.8}, "RPBE against r²SCAN+rVV10": {"on_each_member's_sign": {"agree": 2, "disagree": 0}, "on_each_pair's_order": {"agree": 1, "disagree": 0}, "mean_difference": -0.12, "mean_absolute_difference_as_percent_of_the_mean_size": 7.8, "mean_absolute_difference_in_changes_between_members_as_percent_of_their_mean_size": 20.6}}}, {"quantity": "the largest rise on the whole way from the reactants to the products, any desorption included, in eV", "methods_and_checks": ["Plane-wave PAW DFT on slabs in the DFT code, with no zero-point terms. A learned potential proposed the structures, r²SCAN+rVV10 converged them, and any other method is a single point on those. This sort of step hasn't been checked against measurements. Where 17 of our saddles' energies from the gas were set against experiments, mostly for small molecules on silicon and metals, r²SCAN+rVV10 was off by 0.38 eV on average (70% of their mean size), and too low in 16. On the same structures the error was 0.30 eV (55%) in rev-vdW-DF2, 0.28 eV (51%) in RPBE. RPBE has no dispersion term, so can put a state that dispersion binds, as it does a large adsorbed molecule, far too high. The methods' agreement is therefore also counted without it."], "members": [{"member": "AlN, at a surface Al atom, with one top atom in four uncovered", "note": "Other bonds changed too, so its value isn't this step's."}, {"member": "GaN, at a surface Ga atom, with one top atom in four uncovered", "r²SCAN+rVV10": 1.88, "HSE06-D3(BJ)": 2.0, "rev-vdW-DF2": 1.94, "RPBE": 1.69, "ωB97M-V": 2.16}, {"member": "InN, at a surface In atom, with one top atom in four uncovered", "r²SCAN+rVV10": 1.2, "HSE06-D3(BJ)": 1.33, "rev-vdW-DF2": 1.32, "RPBE": 1.15}], "agreement": {"margin": 0.03, "all methods but RPBE": {"on_each_member's_sign": {"agree": 2, "disagree": 0}, "on_each_pair's_order": {"agree": 1, "disagree": 0}}, "all methods": {"on_each_member's_sign": {"agree": 2, "disagree": 0}, "on_each_pair's_order": {"agree": 1, "disagree": 0}}, "HSE06-D3(BJ) against r²SCAN+rVV10": {"on_each_member's_sign": {"agree": 2, "disagree": 0}, "on_each_pair's_order": {"agree": 1, "disagree": 0}, "mean_difference": 0.125, "mean_absolute_difference_as_percent_of_the_mean_size": 8.1, "mean_absolute_difference_in_changes_between_members_as_percent_of_their_mean_size": 1.5}, "rev-vdW-DF2 against r²SCAN+rVV10": {"on_each_member's_sign": {"agree": 2, "disagree": 0}, "on_each_pair's_order": {"agree": 1, "disagree": 0}, "mean_difference": 0.09, "mean_absolute_difference_as_percent_of_the_mean_size": 5.8, "mean_absolute_difference_in_changes_between_members_as_percent_of_their_mean_size": 8.8}, "RPBE against r²SCAN+rVV10": {"on_each_member's_sign": {"agree": 2, "disagree": 0}, "on_each_pair's_order": {"agree": 1, "disagree": 0}, "mean_difference": -0.12, "mean_absolute_difference_as_percent_of_the_mean_size": 7.8, "mean_absolute_difference_in_changes_between_members_as_percent_of_their_mean_size": 20.6}}}, {"quantity": "the saddle's energy from the gas, in eV", "methods_and_checks": ["Plane-wave PAW DFT on slabs in the DFT code, with no zero-point terms. A learned potential proposed the structures, r²SCAN+rVV10 converged them, and any other method is a single point on those. This sort of step hasn't been checked against measurements. Where 17 of our saddles' energies from the gas were set against experiments, mostly for small molecules on silicon and metals, r²SCAN+rVV10 was off by 0.38 eV on average (70% of their mean size), and too low in 16. On the same structures the error was 0.30 eV (55%) in rev-vdW-DF2, 0.28 eV (51%) in RPBE. RPBE has no dispersion term, so can put a state that dispersion binds, as it does a large adsorbed molecule, far too high. The methods' agreement is therefore also counted without it."], "members": [{"member": "AlN, at a surface Al atom, with one top atom in four uncovered", "note": "Its own record lists a doubt.", "r²SCAN+rVV10": -0.14, "HSE06-D3(BJ)": -0.17, "rev-vdW-DF2": 0.23, "RPBE": 0.84, "ωB97M-V": 0.3}, {"member": "GaN, at a surface Ga atom, with one top atom in four uncovered", "r²SCAN+rVV10": 0.03, "HSE06-D3(BJ)": 0.01, "rev-vdW-DF2": 0.34, "RPBE": 0.81, "ωB97M-V": 0.44}, {"member": "InN, at a surface In atom, with one top atom in four uncovered", "r²SCAN+rVV10": -0.63, "HSE06-D3(BJ)": -0.6, "rev-vdW-DF2": -0.25, "RPBE": 0.2}], "agreement": {"margin": 0.03, "all methods but RPBE": {"on_each_member's_sign": {"agree": 1, "disagree": 1, "too_close_to_tell": 1}, "on_each_pair's_order": {"agree": 3, "disagree": 0}}, "all methods": {"on_each_member's_sign": {"agree": 0, "disagree": 2, "too_close_to_tell": 1}, "on_each_pair's_order": {"agree": 2, "disagree": 0, "too_close_to_tell": 1}}, "HSE06-D3(BJ) against r²SCAN+rVV10": {"on_each_member's_sign": {"agree": 2, "disagree": 0, "too_close_to_tell": 1}, "on_each_pair's_order": {"agree": 3, "disagree": 0}, "mean_difference": -0.00667, "mean_absolute_difference_as_percent_of_the_mean_size": 10.0, "mean_absolute_difference_in_changes_between_members_as_percent_of_their_mean_size": 9.1}, "rev-vdW-DF2 against r²SCAN+rVV10": {"on_each_member's_sign": {"agree": 1, "disagree": 1, "too_close_to_tell": 1}, "on_each_pair's_order": {"agree": 3, "disagree": 0}, "mean_difference": 0.353, "mean_absolute_difference_as_percent_of_the_mean_size": 132.5, "mean_absolute_difference_in_changes_between_members_as_percent_of_their_mean_size": 10.6}, "ωB97M-V against r²SCAN+rVV10": {"on_each_member's_sign": {"agree": 0, "disagree": 1, "too_close_to_tell": 1}, "on_each_pair's_order": {"agree": 1, "disagree": 0}, "mean_difference": 0.425, "mean_absolute_difference_as_percent_of_the_mean_size": 500.0, "mean_absolute_difference_in_changes_between_members_as_percent_of_their_mean_size": 17.6}, "RPBE against r²SCAN+rVV10": {"on_each_member's_sign": {"agree": 0, "disagree": 2, "too_close_to_tell": 1}, "on_each_pair's_order": {"agree": 2, "disagree": 0, "too_close_to_tell": 1}, "mean_difference": 0.863, "mean_absolute_difference_as_percent_of_the_mean_size": 323.8, "mean_absolute_difference_in_changes_between_members_as_percent_of_their_mean_size": 30.3}}}, {"quantity": "the reaction energy, in eV", "methods_and_checks": ["Plane-wave PAW DFT on slabs in the DFT code, with no zero-point terms. A learned potential proposed the structures, r²SCAN+rVV10 converged them, and any other method is a single point on those. This sort of step hasn't been checked against measurements. Where 17 of our saddles' energies from the gas were set against experiments, mostly for small molecules on silicon and metals, r²SCAN+rVV10 was off by 0.38 eV on average (70% of their mean size), and too low in 16. On the same structures the error was 0.30 eV (55%) in rev-vdW-DF2, 0.28 eV (51%) in RPBE. RPBE has no dispersion term, so can put a state that dispersion binds, as it does a large adsorbed molecule, far too high. The methods' agreement is therefore also counted without it."], "members": [{"member": "AlN, at a surface Al atom, with one top atom in four uncovered", "note": "Its own record lists a doubt.", "HSE06-D3(BJ)": -2.57, "rev-vdW-DF2": -2.0, "RPBE": -1.36, "ωB97M-V": -2.27}, {"member": "GaN, at a surface Ga atom, with one top atom in four uncovered", "r²SCAN+rVV10": -1.86, "HSE06-D3(BJ)": -1.91, "rev-vdW-DF2": -1.38, "RPBE": -0.68, "ωB97M-V": -1.63}, {"member": "InN, at a surface In atom, with one top atom in four uncovered", "r²SCAN+rVV10": -2.05, "HSE06-D3(BJ)": -2.06, "rev-vdW-DF2": -1.54, "RPBE": -0.93}]}, {"quantity": "the adsorption energy, in eV", "methods_and_checks": ["Plane-wave PAW DFT on slabs in the DFT code, with no zero-point terms. A learned potential proposed the structures, r²SCAN+rVV10 converged them, and any other method is a single point on those. This sort of step hasn't been checked against measurements. Where 17 of our saddles' energies from the gas were set against experiments, mostly for small molecules on silicon and metals, r²SCAN+rVV10 was off by 0.38 eV on average (70% of their mean size), and too low in 16. On the same structures the error was 0.30 eV (55%) in rev-vdW-DF2, 0.28 eV (51%) in RPBE. RPBE has no dispersion term, so can put a state that dispersion binds, as it does a large adsorbed molecule, far too high. The methods' agreement is therefore also counted without it."], "members": [{"member": "GaN, at a surface Ga atom, with one top atom in four uncovered", "r²SCAN+rVV10": -1.84, "HSE06-D3(BJ)": -1.99, "rev-vdW-DF2": -1.6, "RPBE": -0.88, "ωB97M-V": -1.72}, {"member": "InN, at a surface In atom, with one top atom in four uncovered", "r²SCAN+rVV10": -1.84, "HSE06-D3(BJ)": -1.93, "rev-vdW-DF2": -1.57, "RPBE": -0.95}], "agreement": {"margin": 0.03, "all methods but RPBE": {"on_each_member's_sign": {"agree": 2, "disagree": 0}, "on_each_pair's_order": {"agree": 0, "disagree": 0, "too_close_to_tell": 1}}, "all methods": {"on_each_member's_sign": {"agree": 2, "disagree": 0}, "on_each_pair's_order": {"agree": 0, "disagree": 1}}, "HSE06-D3(BJ) against r²SCAN+rVV10": {"on_each_member's_sign": {"agree": 2, "disagree": 0}, "on_each_pair's_order": {"agree": 0, "disagree": 0, "too_close_to_tell": 1}, "mean_difference": -0.12, "mean_absolute_difference_as_percent_of_the_mean_size": 6.5, "mean_absolute_difference_in_changes_between_members_as_percent_of_their_mean_size": null}, "rev-vdW-DF2 against r²SCAN+rVV10": {"on_each_member's_sign": {"agree": 2, "disagree": 0}, "on_each_pair's_order": {"agree": 0, "disagree": 0, "too_close_to_tell": 1}, "mean_difference": 0.255, "mean_absolute_difference_as_percent_of_the_mean_size": 13.9, "mean_absolute_difference_in_changes_between_members_as_percent_of_their_mean_size": null}, "RPBE against r²SCAN+rVV10": {"on_each_member's_sign": {"agree": 2, "disagree": 0}, "on_each_pair's_order": {"agree": 0, "disagree": 0, "too_close_to_tell": 1}, "mean_difference": 0.925, "mean_absolute_difference_as_percent_of_the_mean_size": 50.3, "mean_absolute_difference_in_changes_between_members_as_percent_of_their_mean_size": null}}}]}